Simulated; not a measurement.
{"formula": "Na3Tm2InSe6", "space_group": "C2/m", "property": "point defect", "of": {"defect": "Tm vacancy"}, "method": {"name": "HSE06 supercell at one k-point, with the atoms held where r²SCAN+rVV10 left them after a search in PBEsol, and corrected for its size", "program": "VASP 6.6.1, with our DFT code for the band gap and the permittivities, and pydefect 0.10.1 for the correction", "known_error": "This sort of defect wasn't checked systematically, but donors' levels deeper than 0.1 eV were 0.3 eV from measured ones on average, and anion vacancies' 0.5 eV; it binds localised holes less deeply than our study in r²SCAN, by up to 2 eV in the widest gaps."}, "notes": ["Charges from +3 to −3 were calculated, in a supercell of 48 atoms whose images lie 10.8 Å apart. There, at one mean-value k-point, away from Γ, VASP relaxed 51 defect structures with PBEsol, and then, with r²SCAN+rVV10, the best at each charge that the defect held. A relaxation stops, often at its first step in the second functional, once it is predicted to gain under 4 meV more in the first or 8 meV in the second, and that gain is counted. One that runs out of steps may have up to 50 meV left. The size correction (after Kumagai and Oba) uses a static permittivity of 9.2 to 16.6 by axis.", "At a charge of −1 or above, the vacancy's holes can bond the anions around it in many ways. So further starting structures brought those anions together, or moved one towards the empty site. The most promising new structures, if any, were also relaxed in r²SCAN+rVV10, and count where it finds them clearly lower. A still lower one isn't ruled out.", "The remaining notes are on the crystal's structure and ground state.", "Tm is calculated as trivalent, with its 4f electrons held in the core, so their moment and levels are left out. Its PAW file is pslibrary's, regenerated with an added f projector that was set by agreement with VASP.", "Tm's empty 4f level may really lie below the conduction band, and narrow the gap.", "The gap in r²SCAN+rVV10 is typically 20 to 30% too narrow, by our tests."], "caution": "Some of these results are doubtful; see the notes after them.", "structure": {"cell": {"a": 6.973, "b": 12.076, "c": 7.272, "beta": 108.61}, "sites": [["Na", "2a", 0, 0, 0], ["Na", "4g", 0, 0.3342, 0], ["Tm", "4h", 0, 0.1667, 0.5], ["In", "2d", 0, 0.5, 0.5], ["Se", "4i", 0.247, 0, 0.7281], ["Se", "8j", 0.2409, 0.3353, 0.7289]], "relaxed_in": "r²SCAN+rVV10", "starting_structure": "a calculated one from the Alexandria database"}, "values": {"host_band_gap_eV": 2.21, "stable_charges": null, "transition_levels": [{"charges": "+3/+1", "above_valence_band_eV": 0.42, "below_conduction_band_eV": 1.78}, {"charges": "+1/-3", "above_valence_band_eV": null, "below_conduction_band_eV": null}]}, "ground_state": {"method": "r²SCAN+rVV10", "program": "our DFT code", "energy_above_hull_meV_per_atom": 19, "magnetic_order_without_4f_moments": "none"}, "notes_on_the_results": {"notes": ["VASP then ran HSE06 on seven of the defect's structures and on the perfect cell, with the atoms held. Those are the states that were stable in r²SCAN or might become so, and the hybrid hasn't tested any other charge. The valence-band top is the perfect cell's highest level, moved by r²SCAN's step from its k-point to the true top, and the gap of 2.2 eV is HSE06's by our DFT code. The 4f electrons of Tm are held in the core, so any band edge, level or trapping that they would bring is left out.", "As the Fermi level rises through the gap, the defect's charge seems to go from +3 to +1, then −3. (+3/+1) lies 0.42 eV above the valence-band top and 1.78 eV below the conduction-band bottom. It takes more than one electron at once, but there the charge +2 lies 0.03 eV higher, so near that a negative U isn't shown. (+1/−3) isn't settled: at a charge of 0, its electron might trap itself in so polar a crystal, and no distortion that would trap it was calculated. Whatever that state's energy, the charges +1 and −1 cross 1.16 eV above the valence-band top and 1.04 eV below the conduction-band bottom, so the donor level is at least that deep. The charge of −3 may not be stable at all, since the state at a charge of 0 may lie lower.", "Counting from the valence-band top, the study from r²SCAN+rVV10's energies, in the same gap, has (+3/+2) at 0.30 eV; (+2/+1) at 0.36 eV; (+1/−2) unsettled at 0.99 eV; (−2/−3) at 1.22 eV. That study's energy at a charge of −2 isn't plain r²SCAN's, whose self-interaction tends to spread a carrier. The trapped hole's energy is taken from its orbital, as calculated in the same structure without that carrier.", "At a charge of −3, its 6 nearest Se (at first 2.82 Å away) move about 0.15 Å outwards. At a charge of +1, one Se atom nearby moves 2.4 Å, into the empty site, and then has 4 Se at 2.62 to 2.78 Å. At a charge of +3, one Se atom nearby moves 3.1 Å, into the empty site, and then has 5 Se at 2.38 to 2.74 Å.", "With self-interaction taken out, the study in r²SCAN traps a hole 1.22 eV from the valence-band top, at a charge of −2. Methods can differ by half an eV or more on such a carrier, even on one structure.", "These further numbers aren't settled. By HSE06's own states, at +3, +2, +1, −1, −2 and −3, (+1/−3) lies 1.05 eV below the conduction-band bottom.", "At a charge of +1 and +3 it has in effect become Se on Tm's site beside a vacancy of Se. No barrier to that change was calculated, so a plain vacancy may persist, with other levels. Only the nearest neighbours are listed, so longer bonds may be left out.", "The study in r²SCAN has these doubts, which the hybrid hasn't tested. With the Fermi level at the conduction-band bottom, Na on Tm's site and a distant vacancy of Na together cost 1.0 eV less, so there this vacancy may turn into such a pair."]}, "run_times": {"this_property": ["Our DFT code, r²SCAN single point, 2 runs (12 atoms): 21 s (32 k-points) and 47 s (135 k-points) on 4 vCPUs (Intel Xeon).", "Our DFT code, r²SCAN single point with band energies (12 atoms, 32 k-points, bands at 84 k-points): 12 s on 16 vCPUs (AMD EPYC).", "Our DFT code, r²SCAN single point with band energies, 3 runs (12 atoms): from 13 s (32 k-points, bands at 11 k-points) to 25 s (84 k-points, bands at 4 k-points) on 4 vCPUs (Intel Xeon), summing to 57 s.", "Our DFT code, HSE06 single point with band energies (12 atoms, 36 k-points, bands at 2 k-points): 97 s on 16 vCPUs (AMD EPYC).", "Our DFT code, r²SCAN DFPT Γ-point phonons, permittivity and Born charges with their ground state (12 atoms, 60 k-points, 320-point k-mesh for the field's response in a reduced basis): 15 min on 16 vCPUs (Intel Xeon).", "pydefect, finite-size charge corrections, 71 runs: 1 to 3 s each on 4 vCPUs, summing to 2.6 min.", "Its runs, timed or not, include those on the perfect crystal, and the semilocal search for the defect's structures."]}}